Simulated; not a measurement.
{"formula": "Cs2Cu3IrF12", "space_group": "R-3m", "property": "magnetic ordering temperature, exchange couplings and magnons", "method": {"name": "r²SCAN+U (U = 3 eV on Cu) fit to collinear orders' energies, with a classical Monte Carlo", "program": "The DFT code and UppASD 6.0.2", "known_error": "Our tests had too few crystals with such spins to give its error."}, "notes": ["These values belong to the calculated collinear order, which may well not be the real one, and another order would have others.", "The couplings are from the energies of collinear orders, with the relaxed crystal held. 18 runs were made, in cells of up to 36 atoms. The k-meshes have 32 to 64 points. The order's distortion, which is averaged out of the structure, is left out of these runs too. It lowers the calculated order, so the model can understate that order's stability and its ordering temperature.", "The Curie–Weiss temperature is much rougher than an ordering temperature, and can have the wrong sign where couplings compete.", "With the same couplings, quantum spins S would have mean-field and Curie–Weiss temperatures (S + 1)/S times as large as these classical ones.", "With a U the couplings and magnons may still be too strong. Classical spins order too low, which can hide that in the temperature.", "The values leave out spin–orbit coupling.", "The remaining notes are on the crystal's structure and ground state.", "The magnetic orders were compared without spin–orbit coupling, which is strong on Ir, and can change which is lowest.", "r²SCAN+U can choose the wrong magnetic order, or give one to a crystal that really has none.", "Where Cu is beyond divalent, the gap and the moments can be false: r²SCAN with a U gave both to LaCuO₃, whose films are paramagnetic metals (Wang et al., arXiv:2504.07369, 2025)."], "caution": "Some of these results are doubtful; see the notes after them.", "values": {"curie_temperature_K": null}, "structure": {"cell": {"a": 7.106, "c": 19.969}, "sites": [["Cs", "6c", 0, 0, 0.3909], ["Cu", "9d", 0.5, 0, 0.5], ["Ir", "3a", 0, 0, 0], ["F", "18h", 0.1301, 0.8699, 0.1845], ["F", "18h", 0.133, 0.867, 0.9473]], "relaxed_in": "r²SCAN+U (U = 3 eV on Cu)", "starting_structure": "a guess, made by putting other elements into another crystal's structure, and relaxing or resizing it with learned potentials"}, "ground_state": {"method": "r²SCAN+U", "program": "dft", "energy_above_hull_meV_per_atom": 2, "magnetic_order": "ferrimagnetic", "kind_of_order_is_decided_in_this_method": false}, "notes_on_the_results": {"notes": ["Without a U, this fit gave KCuF₃ five times its measured temperature, so with spins on Cu none of the figures below is given as a value.", "They are fitted to E = −Σ J e·e over pairs of unit vectors, so a positive J favours parallel spins. There are 7 couplings, out to 7.1 Å, which take in those of longer bonds. Of the couplings, 6 are too small to tell from none, and taken as none. The fit has no separate term for one bond within that reach, at 7.11 Å, so its coupling is either missing or taken in by others. The fit misses the energies by 0.72 meV per spin, where those energies span 17 meV per spin. So large a misfit could hide weak couplings that matter, so the results are rough. The spins are Cu 1.0 and Ir 1.0 μB, by the orders' net moments.", "The chief couplings in meV, each with the first atom's number of such neighbours and how their spins lie: Cu–Cu −7.64 (4 at 3.55 Å, 67% opposed).", "All of one atom's couplings add up to: Cu +10.2, Ir 0.00 meV. In such a sum each counts as positive where it favours this order. In the model, parallel spins lie 15 meV per spin above this order, with the structure held.", "Cooled in UppASD, the model ends in a spiral or canted state, 1.9 meV per spin below this order. That gain is 33.3% of the cooled state's energy. In that state the Cu–Cu pairs at 3.55 Å that are parallel in this order have a mean cosine of −0.50, and the Cu–Cu pairs at 3.55 Å that are opposed in this order have a mean cosine of −0.50.", "In a classical Monte Carlo (UppASD) it is disordered even at a twenty-fifth of the 59 K of mean field, so no ordering temperature or magnons are given. The Curie–Weiss temperature is −89 K for these classical spins. In a ferrimagnet the Curie–Weiss temperature describes only the susceptibility far above the transition, and says little about the transition itself.", "The remaining notes are on the crystal's structure and ground state.", "The magnetic order is undecided, since the lowest states are too close to rank with confidence.", "In its magnetic order, a distortion strains the crystal by up to 0.3% and shifts atoms by up to 0.05 Å, which is averaged out in the structure that is given.", "The crystal has moments on Ir, which has no U, and in our tests on such compounds the gap in r²SCAN+U was typically a third of HSE06's."]}, "run_times": {"this_property": ["r²SCAN+U single point, 16 runs (spin-polarised): from 20 s (18 atoms, 4×4×4 k-mesh) to 2.0 min (36 atoms, 36 k-points) on 16 vCPUs, summing to 17 min.", "r²SCAN+U single point, 2 runs (18 atoms, 4×4×4 k-mesh, spin-polarised): 35 s each on 4 vCPUs (Intel Xeon).", "UppASD, classical Heisenberg Monte Carlo temperature scan with the model's ground state (4 spins and 6 couplings per cell, supercells of some thousands of spins): 19 s on 16 vCPUs (Intel Xeon).", "Together these used 4.8 vCPU-hours."]}}